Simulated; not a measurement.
{"formula": "Tl2SrUBr8", "space_group": "P-1", "property": "refractive index and optical absorption", "method": {"name": "r²SCAN+U by independent particles, moved to HSE06's gap, without excitons, local fields, phonons or spin–orbit coupling", "program": "dft", "known_error": "We have no test on magnets, and in our tests on 54 other crystals with direct gaps over 1.2 eV, it missed the refractive index measured below the gap by 3% on average."}, "notes": ["In a magnet one shift for all transitions is crude, and those within an ion's own shell, which colour many such crystals, are missing. With Tl and uranium, spin–orbit coupling could lower the edge by anything from almost nothing to about 1.2 eV, and no value from this spectrum is corrected for that. If p, d or f levels of Tl and uranium form a band edge, spin–orbit coupling mixes them, which can brighten a weak or forbidden transition, though not one that parity forbids, and can shrink the spread between polarisations. r²SCAN+U misplaces the f levels of uranium, so the transitions from or to them are unreliable.", "Spin–orbit coupling, which is left out, splits a partly filled f shell, and may change the gap and this spectrum markedly.", "The onsets share the error of HSE06's gap. We have no test on such magnets, and in our tests on four magnetic dioxides of actinides HSE06 missed the measured gap by 0.3 eV on average.", "Coordinates of k are in the reciprocal axes of the conventional cell.", "The remaining notes are on the crystal's structure and ground state.", "The ground state's moments on uranium are the spins alone, without the orbital moments that spin–orbit coupling brings. The real moments on uranium, and their order, may be quite different, or they may vanish.", "An order of f orbitals can distort a crystal far more here than it really does.", "In our tests on UO₂, CeO₂ and CeF₃, the gap in r²SCAN+U was about 1 to 3 eV too narrow (against the measured gaps in Chen and Kaltsoyannis, J. Phys. Chem. C 126, 11426, 2022; Lukens et al., Chemical Science, 2023; and Itoh et al., Journal of Luminescence, 2009).", "With spin–orbit coupling a gap in r²SCAN+U is usually too narrow, so it needn't be nearer the real one than the gap without.", "r²SCAN+U can choose the wrong magnetic order, or give one to a crystal that really has none."], "caution": "The crystal's structure or ground state is in some doubt; see the notes after the results.", "values": {"refractive_index_at_long_wavelengths": 1.85, "electronic_permittivity": 3.43, "refractive_index_at_589_nm": 1.91, "refractive_index_at_589_nm_by_polarisation": {"at 34° from a": 1.85, "at 22° from c": 1.92, "at 52° from b": 1.96}, "birefringence_at_long_wavelengths": 0.082, "birefringence_at_589_nm": 0.102, "abbe_number": null, "onset_of_direct_absorption_at_1_per_μm_eV": 2.78, "onset_above_band_gap_eV": 0.06, "onset_of_direct_absorption_at_10_per_μm_eV": 4.94, "direct_absorption_at_589_nm_per_μm": 0, "efficiency_of_an_ideal_solar_cell_0.5_μm_thick_by_direct_absorption_percent": 5.3}, "structure": {"cell": {"a": 7.364, "b": 7.899, "c": 8.983, "alpha": 74.69, "beta": 73.26, "gamma": 74.25}, "sites": [["Tl", "2i", 0.4396, 0.3789, 0.2754], ["Sr", "1a", 0, 0, 0], ["U", "1b", 0, 0, 0.5], ["Br", "2i", 0.1656, 0.6415, 0.5611], ["Br", "2i", 0.2152, 0.6213, 0.0221], ["Br", "2i", 0.2503, 0.0697, 0.6539], ["Br", "2i", 0.2613, 0.0503, 0.1989]], "relaxed_in": "r²SCAN+U (U = 1 eV on uranium)", "starting_structure": "a calculated one from the Alexandria database"}, "ground_state": {"method": "r²SCAN+U", "program": "dft", "energy_above_hull_meV_per_atom": 49, "magnetic_order": "ferromagnetic", "kind_of_order_is_decided_in_this_method": false}, "notes_on_the_results": {"notes": ["Every transition is moved up by 1.00 eV, which makes the least direct gap 2.75 eV, as in HSE06. The band gap in HSE06 is 2.72 eV, and without phonons nothing is absorbed between the two.", "The transition across r²SCAN+U's least direct gap, at the zone-boundary point k = (0.5, 0.5, 0), is forbidden or nearly so: its Kane energy 2|p|²/m is under 0.01 eV. The first transition at that point whose mean Kane energy is 1 eV or more lies 2.45 eV higher.", "Some polarisation reaches 1 per μm at 2.75 eV, and at 3.70 eV all of them do, a spread of 0.95 eV. The first polarisation lies at 34° from b and the last at 37° from a, 78° apart. In between, the strongest absorption falls back to 1.3 per μm, at 3.08 eV.", "Up to 10 eV, the mean ε₂, smoothed by 0.1 eV, has peaks of 0.58 at 3.9 eV and 7.2 at 7.0 eV.", "The mean index rises by 0.0514 from 656 to 486 nm, for an Abbe number of 17.7, which doesn't count, since the crystal absorbs at or near those wavelengths.", "Sunlight (AM1.5G) offers 3.8 mA/cm² above the band gap of 2.72 eV, of which a film 500 nm thick on a mirror, with no reflection at its front, absorbs 2.4. With only the radiative loss of a perfect absorber with that gap, a film's efficiency would be 5.3%.", "The remaining notes are on the crystal's structure and ground state.", "The crystal's relaxation moved far from the starting structure.", "The crystal's relaxation began in space group P2/m with 12 atoms in the primitive cell, and didn't keep that symmetry.", "The magnetic order is undecided, since the lowest states are too close to rank with confidence. The spins lie 7.4 Å or more apart and hardly couple, so they would be paramagnetic at all but the lowest temperatures."]}, "run_times": {"this_property": ["HSE06 single point with band energies, 2 runs (12 atoms, 18 k-points, bands at 7 k-points, spin-polarised): 12 to 42 min each on 16 vCPUs (Intel Xeon).", "PBEsol+U single point, 2 runs (12 atoms, 8 k-points, spin-polarised): 14 s to 3.4 min each on 4 vCPUs (Intel Xeon).", "PBEsol+U search for the lowest filling of the orbitals (12 atoms, 8 k-points, spin-polarised, light settings): 3.1 min on 4 vCPUs (Intel Xeon).", "r²SCAN+U single point with independent-particle optics, 2 runs (12 atoms, 80 k-points, spin-polarised): 2.9 min (1 k-point for the optics, 43 empty bands) and 17 min (96 empty bands, k·p interpolation between the k-points) on 16 vCPUs (Intel Xeon).", "Together these used 20 vCPU-hours."]}}